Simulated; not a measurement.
{"formula": "SiO2", "space_group": "P4_32_12", "property": "Seebeck coefficient against doping and temperature", "of": {"carriers": "electrons"}, "method": {"name": "Boltzmann equation at a constant relaxation time, on HSE06's bands with spin–orbit coupling, as our own script fitted them to its levels and r²SCAN's", "program": "The DFT code and BoltzTraP2 26.3.1", "known_error": "In our only tests with gaps over 1 eV in r²SCAN, on three oxides and TiCoSb, whose gaps reach 2.2 eV, it fell short of all 14 measured coefficients, typically by a third. Our checks add no k-points between the lines that a note describes, so a value can occasionally be off by several times what they show, above all where many bands cross near an edge, as in a supercell."}, "notes": ["Each mass is that of one parabolic band with as many electrons and the same conductivity or Seebeck coefficient.", "The values without an axis are for grains of all orientations side by side.", "While one sign of carrier conducts, the coefficient depends on how the relaxation time changes with energy, and not on its length. The second set of values has scattering in proportion to the density of states, which in doped crystals missed measurements by more, nearly always falling short, and sometimes had the wrong sign.", "The highest power factor is sought among the dopings of 10¹⁷ to 10²¹ per cm³ that give the coefficient the carriers' own sign, and leave the Fermi level within 0.5 eV of the gap.", "Doping only moves the Fermi level in the static crystal's bands, which is crude at 10²¹ per cm³. Phonon drag and polarons are left out, and whether the crystal can be so doped or so heated isn't calculated.", "The remaining notes are on the crystal's structure and ground state.", "A real form can lie above another if it is made at high pressure or temperature. DFT can also misrank two forms, as r²SCAN puts rutile above anatase, and hcp Co above bcc.", "The gap in r²SCAN is typically 20 to 30% too narrow, by our tests."], "caution": "Some of these results are doubtful; see the notes after them.", "structure": {"cell": {"a": 7.527, "c": 8.645}, "sites": [["Si", "4a", 0.085, 0.085, 0], ["Si", "8b", 0.1194, 0.6749, 0.999], ["O", "8b", 0.0576, 0.3753, 0.404], ["O", "8b", 0.1191, 0.8836, 0.4521], ["O", "8b", 0.1359, 0.2057, 0.1469]], "relaxed_in": "r²SCAN", "starting_structure": "a measured one from the Crystallography Open Database"}, "values": {"net_doping_per_cm3": [1e+18, 1e+19, 1e+20, 1e+21], "seebeck_coefficient_microvolt_per_K": {"300 K": [-411, -219, -70, null], "600 K": [-499, -304, -128, null], "900 K": [-553, -356, -172, null]}, "seebeck_coefficient_with_scattering_by_density_of_states_microvolt_per_K": {"300 K": [-368, -180, -46, null], "600 K": [-454, -259, -92, null], "900 K": [-505, -309, -130, null]}, "seebeck_coefficient_by_axis_microvolt_per_K": {"a": {"300 K": [-411, -219, -70, null], "600 K": [-499, -303, -128, null], "900 K": [-553, -356, -172, null]}, "c": {"300 K": [-410, -218, -71, null], "600 K": [-500, -304, -129, null], "900 K": [-553, -356, -171, null]}}, "conductivity_over_relaxation_time_1e18_per_ohm_m_s": {"300 K": [0.053, 0.53, 5.2, null], "600 K": [0.052, 0.52, 5.1, null], "900 K": [0.051, 0.51, 5.0, null]}, "conductivity_over_relaxation_time_by_axis_1e18_per_ohm_m_s": {"a": {"300 K": [0.054, 0.54, 5.2, null], "600 K": [0.053, 0.53, 5.1, null], "900 K": [0.052, 0.52, 5.1, null]}, "c": {"300 K": [0.052, 0.52, 5.1, null], "600 K": [0.052, 0.51, 5.0, null], "900 K": [0.051, 0.51, 5.0, null]}}, "fermi_level_above_the_conduction_band_bottom_eV": {"300 K": [-0.06, 0.01, 0.14, null], "600 K": [-0.17, -0.05, 0.13, null], "900 K": [-0.3, -0.12, 0.1, null]}, "conductivity_mass_in_electron_masses": {"300 K": [0.53, 0.53, 0.54, null], "600 K": [0.54, 0.54, 0.55, null], "900 K": [0.55, 0.55, 0.56, null]}, "seebeck_mass_in_electron_masses": {"300 K": [0.53, 0.52, 0.52, null], "600 K": [0.52, 0.52, 0.53, null], "900 K": [0.53, 0.53, 0.54, null]}, "highest_power_factor_over_relaxation_time_1e10_W_per_m_K2_s": {"300 K": 3.0, "600 K": 8.4, "900 K": 16}, "doping_at_that_power_factor_per_cm3": {"300 K": 3e+19, "600 K": 1e+20, "900 K": 2e+20}, "seebeck_coefficient_at_that_power_factor_microvolt_per_K": {"300 K": -137, "600 K": -131, "900 K": -128}, "gap_of_these_bands_eV": 7.56}, "ground_state": {"method": "r²SCAN", "program": "dft", "energy_above_hull_meV_per_atom": 11, "magnetic_order": "none"}, "notes_on_the_results": {"notes": ["The bands are r²SCAN's, corrected by a fit to HSE06's own levels at 34 k-points. Near the edges the fit misses a point that is left out of it by about 1 meV, on average.", "The bands have a gap of 7.56 eV.", "Within 0.3 eV of their bottom, the conduction bands have minima at Γ (one valley).", "The sums count the calculated bands' states within 1.2 eV of the band edges, with BoltzTraP2's limit on the Fermi function's argument (fd._FD_XMAX) set to 60. For the second set, our script finds the mean squared velocity at each energy in bins of 0.005 meV, on up to eight randomly shifted k-meshes.", "BoltzTraP2 interpolated the bands from 121 k-points that symmetry leaves distinct, and misses further points near the edges by about 4 meV. The crystal's lattice planes lie up to 8.6 Å apart, so each k-point near a band edge was put on a line of 20 across the zone, at right angles to those planes. As a check, the sums were repeated with lines of half as many, and with a Fourier series that is smoother from one line to the next, each time with other random shifts. That changes the given tables of Seebeck coefficients and conductivities by 5% or less, with a coefficient's size taken as at least 86 μV/K and at most 500.", "A null Seebeck coefficient at one doping is where the Fermi level would lie over 0.5 eV beyond the gap, which wasn't calculated.", "The remaining notes are on the crystal's structure and ground state.", "The crystal lies 11 meV per atom above another structure of this formula, a measured one (COD 9005017) in space group P3_221."]}, "run_times": {"this_property": ["r²SCAN+SOC single point with band energies, 5 runs (36 atoms, 3×3×3 k-mesh): from 37 s (bands at 4 k-points) to 12 min (bands at 46 k-points) on 16 vCPUs, summing to 22 min.", "Gaussian-process model of a hybrid's correction to the bands, 3 runs: 1 to 2 s each on 4 vCPUs, summing to 4 s.", "HSE06+SOC single point with band energies, 3 runs (36 atoms, 8 k-points, light settings): from 20 min to 21 min (both of those: bands at 9 k-points) on 32 vCPUs (AMD EPYC), summing to 62 min.", "BoltzTraP2, band interpolation and Boltzmann transport, 3 runs (36 atoms, 44 bands): from 53 s to 57 s (both of those: 121 irreducible k-points) on 4 vCPUs (AMD EPYC), summing to 2.7 min.", "BoltzTraP2, band interpolation and search for valleys (36 atoms, 44 bands, 35 irreducible k-points): 3 s on 4 vCPUs (AMD EPYC).", "Together these used 39 vCPU-hours."]}}